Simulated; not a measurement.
{"formula": "ZnTeO4", "space_group": "C2/c", "property": "effective masses", "method": {"name": "r²SCAN without spin–orbit coupling or phonons, as the bare bands' conductivity masses, averaged over each edge's carriers at 300 K", "program": "The DFT code and BoltzTraP2 26.3.1", "known_error": "We have no test on bands as narrow as its holes', whose masses depend strongly on the functional, and whose real carriers often hop as small polarons, while in our tests the electrons' masses of 12 semiconductors were 8% off HSE06's."}, "notes": ["A carrier's mass is the harmonic mean over directions.", "The distance to the next band is the least at one k-point, among the states within 0.1 eV of the edge.", "Coordinates of k are in the reciprocal axes of the conventional cell.", "The remaining notes are on the crystal's structure and ground state.", "The gap of an oxide of Zn, Cd, In or tetravalent Sn in r²SCAN is often half the real one."], "caution": "Some of these results are doubtful; see the notes after them.", "structure": {"cell": {"a": 6.039, "b": 11.619, "c": 5.019, "beta": 115.07}, "sites": [["Zn", "4e", 0, 0.2476, 0.25], ["Te", "4e", 0, 0.9275, 0.25], ["O", "8f", 0.182, 0.1874, 0.669], ["O", "8f", 0.1953, 0.0515, 0.1674]], "relaxed_in": "r²SCAN", "starting_structure": "a calculated one from the Alexandria database"}, "values": {"electron_mass_mₑ": 0.36, "electron_masses_by_direction_mₑ": {"at 19° from c": 0.29, "along b": 0.33, "at 19° from the normal to the bc plane": 0.52}, "electron_density_of_states_mass_mₑ": 0.36, "effective_density_of_conduction_states_at_300_K_per_cm3": 5.5e+18, "conduction_bottom_at": "Γ", "distance_to_the_next_conduction_band_eV": 2.74, "hole_mass_mₑ": 3.6, "hole_masses_by_direction_mₑ": {"at 6° from a": 1.4, "at 6° from the normal to the ab plane": 16, "along b": 16}, "hole_density_of_states_mass_mₑ": 11, "effective_density_of_valence_states_at_300_K_per_cm3": 9.4e+20, "valence_top_at": "near k = (0, 0, 0.33)", "distance_to_the_next_valence_band_eV": 0.0}, "ground_state": {"method": "r²SCAN", "program": "dft", "energy_above_hull_meV_per_atom": 86, "magnetic_order": "none"}, "notes_on_the_results": {"notes": ["HSE06 puts the valence top at zone-boundary point k = (0, 1, 0), so the holes' masses may differ from these.", "The remaining notes are on the crystal's structure and ground state.", "The crystal lies 86 meV per atom above another structure of this formula, one built by analogy with a form of CuTeO₄, in space group Pbcn."]}, "run_times": {"this_property": ["r²SCAN single point with band energies, 5 runs (12 atoms, 63 k-points): from 9 s (bands at 107 k-points) to 13 s (bands at 320 k-points) on 16 vCPUs (AMD EPYC), summing to 54 s.", "r²SCAN single point with band energies (12 atoms, 63 k-points, bands at 1 k-point): 23 s on 4 vCPUs (Intel Xeon).", "BoltzTraP2, band interpolation and Boltzmann transport (12 atoms, 5 bands, 623 irreducible k-points): 10 s on 4 vCPUs (Intel Xeon).", "Together these used 17 vCPU-minutes."]}}